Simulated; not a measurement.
{"formula": "Cs2Li2SrF7", "space_group": "C2/m", "property": "magnetic ground state among collinear orders", "method": {"name": "r²SCAN", "program": "dft", "known_error": "On oxides and halides that come out as metals without a U in our tests, it told rightly whether a magnet has a net moment or is an antiferromagnet in 25 of 44, and gave moments to 32 of 38 that have no magnetic order. Its competing phases and elements may have used any of our builds. Put on one zero, their energies agreed within 0.13 meV per atom in nine of ten, but about one magnetic run in fifty ended in another state."}, "notes": ["The moments are spins alone, and a site's is that within a sphere whose radius is about 0.4 of its atom's shortest bond.", "A label such as F1 counts that element's sites, in the structure's order.", "r²SCAN can give a metal moments that are too large, or that the real one lacks, and can choose the wrong order."], "caution": "Some of these results are doubtful; see the notes after them.", "values": {"magnetic_order": "ferromagnetic", "kind_of_order_is_decided_in_this_method": false, "net_moment_μB_per_formula_unit": 1.0, "magnetisation_T": 0.063, "site_moments_μB": {"F1": 0.32, "F2": 0.11, "F3": 0.11}, "spin_polarisation_at_fermi_level_percent": -100, "whole_band_gap_of_the_insulating_spin_eV": 7.64, "list_of_orders": [{"order": "parallel spins", "energy_meV_per_magnetic_atom": 0}, {"order": "spins opposed in none of the F1–F1 pairs at 4.09 Å, none at 5.83 Å and all at 11.32 Å", "energy_meV_per_magnetic_atom": 0.9}, {"order": "spins opposed in all of the F1–F1 pairs at 4.09 Å, none at 5.83 Å and all at 11.32 Å", "energy_meV_per_magnetic_atom": 7.8}, {"order": "spins opposed in all of the F1–F1 pairs at 4.09 Å, none at 5.83 Å and half at 11.32 Å", "energy_meV_per_magnetic_atom": 8.2}]}, "structure": {"cell": {"a": 5.834, "b": 5.725, "c": 11.319, "beta": 103.41}, "sites": [["Cs", "4i", 0.1859, 0, 0.3587], ["Li", "4i", 0.405, 0, 0.824], ["Sr", "2a", 0, 0, 0], ["F", "2b", 0, 0.5, 0], ["F", "4i", 0.3152, 0, 0.647], ["F", "8j", 0.1636, 0.2533, 0.8514]], "relaxed_in": "r²SCAN", "starting_structure": "a calculated one from the Alexandria database"}, "ground_state": {"method": "r²SCAN", "program": "dft", "energy_above_hull_meV_per_atom": 67}, "notes_on_the_results": {"notes": ["By their coarse meshes of k-points, the list's energies can be several meV off.", "The polarisation is averaged over about 0.1 eV, and is negative since it favours the minority spin.", "The magnetic order is undecided, since the lowest states are too close to rank with confidence. One of them has opposed spins and no net moment, and the values are for another.", "This is the lowest state found from nine collinear starts. The list's distances and energies, per magnetic atom, are from rougher runs with fewer k-points, on the structure relaxed from parallel spins. With the full k-points, and relaxed only where that promised a gain, the best other state lies 1.2 meV per magnetic atom higher. The list leaves out further states, from +9.8 up. The atoms that count as magnetic here are 1/7 of the F.", "The ground state's Fermi level lies about 0.1 eV below a gap of about 7.3 eV, with 1 hole between them for every 12 atoms. It is a half-metal, with its gap in the majority spin. The crystal's carriers and moments are those of holes in its anions' p bands. A functional without exact exchange spreads such holes too far, and so can a hybrid on the same symmetric structure. A real crystal would probably trap them, on single anions or in bonds between two, and not be a magnetic metal."]}}